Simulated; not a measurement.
{"formula": "CrP2O7", "space_group": "P-1", "property": "refractive index and optical absorption", "method": {"name": "r²SCAN+U by independent particles, moved to HSE06's gap, without excitons, local fields, phonons or spin–orbit coupling", "program": "dft", "known_error": "We have no test on magnets, and in our tests on 54 other crystals with direct gaps over 1.2 eV, it missed the refractive index measured below the gap by 3% on average."}, "notes": ["In a magnet one shift for all transitions is crude, and those within an ion's own shell, which colour many such crystals, are missing.", "The onsets share the error of HSE06's gap. In our tests on 44 magnetic insulators of 3d metals, HSE06 missed the measured gap, mostly an edge of absorption, by 0.7 eV on average, and was usually too wide.", "The remaining notes are on the crystal's structure and ground state.", "In our tests on oxides, the gap in r²SCAN with a U missed measured ones by 0.5 eV on average, and was about as often too wide as too narrow.", "r²SCAN+U can choose the wrong magnetic order, or give one to a crystal that really has none."], "caution": "The crystal's structure or ground state is in some doubt; see the notes after the results.", "values": {"refractive_index_at_long_wavelengths": 1.7, "electronic_permittivity": 2.87, "refractive_index_at_589_nm": 1.72, "refractive_index_at_589_nm_by_polarisation": {"at 39° from b": 1.67, "at 6° from a": 1.72, "at 51° from c": 1.76}, "birefringence_at_long_wavelengths": 0.083, "birefringence_at_589_nm": 0.09, "abbe_number": 46, "onset_of_direct_absorption_at_1_per_μm_eV": 4.78, "onset_above_band_gap_eV": 0.26, "onset_of_direct_absorption_at_10_per_μm_eV": 5.56, "direct_absorption_at_589_nm_per_μm": 0, "efficiency_of_an_ideal_solar_cell_0.5_μm_thick_by_direct_absorption_percent": 0.0}, "structure": {"cell": {"a": 6.303, "b": 6.368, "c": 6.509, "alpha": 84.2, "beta": 67.7, "gamma": 88.56}, "sites": [["Cr", "2i", 0.1162, 0.3551, 0.2984], ["P", "2i", 0.1392, 0.8657, 0.1916], ["P", "2i", 0.3448, 0.6205, 0.8228], ["O", "2i", 0.0415, 0.67, 0.3557], ["O", "2i", 0.0562, 0.0835, 0.9077], ["O", "2i", 0.1905, 0.0511, 0.2867], ["O", "2i", 0.1908, 0.6946, 0.7017], ["O", "2i", 0.252, 0.4247, 0.9834], ["O", "2i", 0.3484, 0.8031, 0.9867], ["O", "2i", 0.4079, 0.3928, 0.331]], "relaxed_in": "r²SCAN+U (U = 1 eV on Cr)", "starting_structure": "a calculated one from the Alexandria database"}, "ground_state": {"method": "r²SCAN+U", "program": "dft", "energy_above_hull_meV_per_atom": 76, "magnetic_order": "antiferromagnetic"}, "notes_on_the_results": {"notes": ["Every transition is moved up by 1.58 eV, which makes the least direct gap 4.54 eV, as in HSE06. The band gap in HSE06 is 4.52 eV, and without phonons nothing is absorbed between the two.", "The transition across r²SCAN+U's least direct gap is forbidden or nearly so: its Kane energy 2|p|²/m is under 0.01 eV. The first transition at that point whose mean Kane energy is 1 eV or more lies 2.40 eV higher.", "Some polarisation reaches 1 per μm at 4.73 eV, and at 5.01 eV all of them do, a spread of 0.29 eV. The first polarisation lies at 3° from a and the last at 41° from c, 86° apart.", "Up to 12 eV, the mean ε₂, smoothed by 0.1 eV, has peaks of 0.64 at 5.7 eV and 2.0 at 7.4 eV.", "The remaining notes are on the crystal's structure and ground state.", "Another structure of this formula, one from the Materials Project in space group P2_1, lies 53 meV per atom below the crystal."]}, "run_times": {"this_property": ["HSE06 single point with band energies (40 atoms, 18 k-points, bands at 7 k-points, spin-polarised): 2.7 min on 16 vCPUs (Intel Xeon).", "r²SCAN+U single point with independent-particle optics (40 atoms, 84 k-points, 21-point k-mesh for the optics, 261 bands, k·p interpolation between the k-points, spin-polarised): 2.8 min on 16 vCPUs (Intel Xeon).", "r²SCAN+U single point with independent-particle optics (40 atoms, 84 k-points, 1 k-point for the optics, 80 empty bands, spin-polarised): 1.8 min on 16 vCPUs (Intel Xeon).", "Together these used 2.0 vCPU-hours."]}}